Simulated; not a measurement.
{"formula": "Cs2KBO3", "space_group": "C2", "property": "electric field gradients and quadrupole couplings", "method": {"name": "r²SCAN", "program": "dft", "known_error": "In our tests on 74 crystals, 83 quadrupole couplings of various elements lay typically 10% from the measured ones, and within 25% four times in five, though small ones can be far off."}, "notes": ["The gradients are for atoms at rest. Vzz is the tensor's principal value of largest size. A coupling is the size of eQVzz/h, for the isotope's tabulated quadrupole moment Q (Stone, IAEA, INDC(NDS)-0833, 2021). A site's number counts its element's sites in the structure's order.", "The remaining notes are on the crystal's structure and ground state.", "The gap in r²SCAN is typically 20 to 30% too narrow, by our tests."], "structure": {"cell": {"a": 10.491, "b": 7.115, "c": 8.099, "beta": 101.94}, "sites": [["Cs", "2a", 0, 0, 0], ["Cs", "2b", 0, 0.338, 0.5], ["Cs", "4c", 0.1753, 0.8145, 0.6287], ["K", "4c", 0.1326, 0.4947, 0.9313], ["B", "4c", 0.2052, 0.7378, 0.2405], ["O", "4c", 0.096, 0.6286, 0.2478], ["O", "4c", 0.1961, 0.1642, 0.8328], ["O", "4c", 0.2177, 0.9211, 0.3018]], "relaxed_in": "r²SCAN", "starting_structure": "a calculated one from the Open Quantum Materials Database"}, "values": {"sites": {"Cs1": {"Vzz_1e21_V_per_m2": 14.8, "asymmetry": 0.3, "isotope": "133Cs", "quadrupole_coupling_size_MHz": 1.23, "highest_NQR_line_MHz": 0.261}, "Cs2": {"Vzz_1e21_V_per_m2": -14.5, "asymmetry": 0.17, "isotope": "133Cs", "quadrupole_coupling_size_MHz": 1.2, "highest_NQR_line_MHz": 0.257}, "Cs3": {"Vzz_1e21_V_per_m2": 12.4, "asymmetry": 0.78, "isotope": "133Cs", "quadrupole_coupling_size_MHz": 1.02, "highest_NQR_line_MHz": 0.205}, "K": {"Vzz_1e21_V_per_m2": 4.76, "asymmetry": 0.66, "isotope": "39K", "quadrupole_coupling_size_MHz": 6.94, "highest_NQR_line_MHz": 3.71}, "B": {"Vzz_1e21_V_per_m2": 2.56, "asymmetry": 0.04, "Vzz_axis": "at 90° to its shortest bond (to O)", "isotope": "11B", "quadrupole_coupling_size_MHz": 2.51, "highest_NQR_line_MHz": 1.25}, "O1": {"Vzz_1e21_V_per_m2": -6.1, "asymmetry": 0.48, "isotope": "17O", "quadrupole_coupling_size_MHz": 3.78, "highest_NQR_line_MHz": 1.09}, "O2": {"Vzz_1e21_V_per_m2": -6.92, "asymmetry": 0.37, "isotope": "17O", "quadrupole_coupling_size_MHz": 4.28, "highest_NQR_line_MHz": 1.25}, "O3": {"Vzz_1e21_V_per_m2": -6.14, "asymmetry": 0.64, "isotope": "17O", "quadrupole_coupling_size_MHz": 3.8, "highest_NQR_line_MHz": 1.07}}}, "ground_state": {"method": "r²SCAN", "program": "dft", "energy_above_hull_meV_per_atom": 18, "magnetic_order": "none"}, "notes_on_the_results": {"notes": ["Among the atoms of B, Vzz lies along 2 different directions.", "By Löwdin's projections, B's p orbital along the axis of Vzz holds 0.60 electrons, and the two across it 0.65 each on average. These counts move charge from anions to cations, so they compare only between sites with like neighbours, and to about 0.03 electron. In our tests an imbalance of under 0.2 electron followed the gradient poorly."]}, "run_times": {"this_property": ["r²SCAN single point with electric field gradients (14 atoms, 144 k-points): 12 s on 16 vCPUs (Intel Xeon).", "r²SCAN single point (14 atoms, 144 k-points): 9 s on 16 vCPUs (AMD EPYC).", "Together these used 5.6 vCPU-minutes."]}}